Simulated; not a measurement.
{"material": "amorphous In₄₇Ga₃₇Zn₁₆ oxide", "family": "amorphous oxide semiconductors", "design": {"base": "In", "second": "Zn", "second_percent": 16, "third": "Ga", "third_percent": 37, "fourth": null, "fourth_percent": 0}, "nominal_atomic_percent": {"Ga": 15.29, "In": 19.42, "O": 58.68, "Zn": 6.61}, "method": "One cell of this glass, which learned potentials quenched from the melt and DFT then relaxed. One cell's values scatter about the glass's. Springs kept the hot anions from pairing. So fast a quench leaves more disorder than a real glass has, and the composition may really crystallise or unmix. VASP then calculated the cells in r²SCAN+rVV10 at one k-point, without spin. A cell counts as relaxed if no force is over 0.15 eV/Å. A learned potential proposes how the ions follow a strain or a field, and directions in which it slides are pinned. That can leave one cell's modulus a fifth too high. The moduli are Voigt's averages, an upper bound. Neighbours are counted within 1.32 times the cation's usual distance to its three nearest anions, and their means are over the cations. The mean bond length averages each kind of bond's median. The formation energy is from the elements' crystals and molecules, whose runs had their own cutoff and k-meshes, with no correction. The electrons' responses are plain r²SCAN's. ε∞ is from our DFT code, by perturbation theory on a 3×3×3 mesh, with the cells as VASP had relaxed them. The ions' part of κ is VASP's, with Born charges from a finite field at one k-point. The spectrum is VASP's, of independent electrons on a 3×3×3 mesh, with the empty bands raised by HSE06's shift. Tauc's line is fitted where α is 30,000 to 200,000 per cm, and no gap is given where it ends well below the cells' lowest transitions. The index is at 633 nm, from our DFT code's ε∞, with that spectrum's dispersion.", "check_against_measurements": {"summary": "Against measurements on dense films and bulk glasses of oxides and oxynitrides, this method's mean error, and its root-mean-square error in a change, were: density 1% low and 5% (45 cases); Young's modulus 18% low and 21% (29 cases); index 1% high and 3% (34 cases); dielectric constant κ 3% low and 37% (76 cases); Tauc gap 13% low and 23% (31 cases, and 1 with no value). Over amorphous materials of all sorts, they were 1% high and 2% for 50 bond lengths, and 1% high and 13% for 53 coordination numbers. No formation energy or thermal conductivity was compared. Those cases had ε∞ from VASP's finite field at one k-point, so the index and κ with our DFT code's ε∞ haven't been compared with measurements.", "properties": {"density": {"bar": "met", "least_change_taken_as_resolved": "12%"}, "Young's modulus": {"bar": "missed, with an error in a change of 21% (23% among films), against a bar of 11% and 64% for predicting no change", "least_change_taken_as_resolved": "26%"}, "refractive index": {"bar": "missed, with an error in a change of 4.1% among films, against a bar of 3.5% and 19% for predicting no change", "least_change_taken_as_resolved": "7%"}, "dielectric constant κ": {"bar": "missed, with an error in a change of 37% (45% among films), against a bar of 15% and 90% for predicting no change", "least_change_taken_as_resolved": "57%"}, "mean bond length": {"bar": "missed, with an error in a change of 2.7% among films, against a bar of 2% and 22% for predicting no change", "least_change_taken_as_resolved": "4%"}, "mean coordination number": {"bar": "missed, with an error in a change of 13% (15% among films), against a bar of 10% and 69% for predicting no change", "least_change_taken_as_resolved": "17%"}}}, "atoms_in_the_cell": {"Ga": 15, "In": 19, "O": 58, "Zn": 7}, "density_g_per_cm3": 6.15, "youngs_modulus_gpa": 106.739, "mean_coordination": 5.0, "mean_bond_length_angstrom": 2.046, "formation_energy_ev_per_atom": -1.822, "static_dielectric_constant": 14.063, "refractive_index": 2.109, "bulk_modulus_gpa": 107.792, "shear_modulus_gpa": 39.978, "electronic_dielectric_constant": 4.198, "hse06_gap_between_levels_at_gamma_ev": 2.3, "failures": [], "structure_from_the_learned_potential": {"cubic_cell_side_angstrom": 10.79, "positions_angstrom": {"Ga": [[9.932, 9.21, 7.521], [8.77, 7.779, 10.257], [5.003, 4.22, 7.222], [8.798, 0.592, 6.264], [6.579, 0.509, 3.621], [4.029, 3.157, 9.734], [10.103, 3.413, 6.205], [7.152, 6.475, 2.058], [10.595, 6.424, 7.135], [9.294, 1.498, 10.572], [7.556, 6.317, 7.769], [6.695, 1.631, 0.657], [5.497, 3.103, 4.137], [7.973, 8.519, 4.685], [4.814, 7.51, 6.756]], "In": [[3.585, 0.603, 2.664], [4.874, 0.939, 6.694], [2.444, 9.225, 7.096], [1.074, 1.135, 8.101], [0.341, 10.049, 4.224], [2.683, 6.033, 5.113], [2.998, 7.732, 2.071], [7.344, 2.34, 8.24], [2.339, 2.172, 5.17], [1.007, 9.765, 0.357], [6.038, 9.141, 1.536], [1.41, 2.203, 0.516], [9.714, 6.125, 4.417], [7.044, 4.694, 10.357], [4.32, 4.483, 1.792], [4.189, 6.67, 9.599], [9.28, 2.406, 3.214], [3.691, 10.64, 9.75], [6.629, 9.715, 8.63]], "O": [[5.236, 2.437, 8.28], [10.421, 4.669, 7.497], [2.962, 3.65, 0.472], [10.75, 6.004, 2.606], [7.167, 9.619, 3.395], [10.421, 8.118, 0.248], [0.178, 3.22, 1.986], [5.353, 9.516, 10.382], [2.648, 7.606, 0.008], [2.649, 0.377, 0.797], [4.671, 2.961, 5.801], [8.465, 3.248, 9.749], [1.795, 0.745, 3.755], [2.768, 0.634, 6.619], [8.595, 9.477, 6.146], [0.145, 7.726, 8.326], [8.5, 8.899, 8.851], [2.025, 4.118, 4.67], [0.703, 6.5, 5.547], [4.602, 9.967, 7.865], [2.923, 5.854, 2.885], [4.985, 0.295, 4.613], [3.309, 7.466, 7.909], [8.354, 6.16, 9.451], [3.937, 4.711, 8.68], [6.061, 7.401, 8.183], [10.575, 0.551, 0.762], [0.323, 5.215, 10.477], [7.784, 6.725, 3.844], [4.126, 9.375, 2.596], [9.712, 4.015, 4.515], [8.814, 6.688, 6.467], [0.063, 2.264, 9.654], [5.761, 4.712, 3.321], [7.704, 7.939, 0.966], [1.748, 10.037, 9.088], [4.066, 2.606, 3.044], [8.35, 1.993, 1.4], [1.265, 8.959, 2.377], [7.542, 0.792, 9.965], [9.912, 0.266, 7.826], [2.838, 1.771, 9.344], [6.746, 4.617, 7.842], [8.613, 2.435, 6.615], [0.609, 9.442, 6.219], [6.951, 0.502, 7.144], [7.11, 2.181, 4.013], [5.506, 7.254, 2.496], [5.814, 0.547, 1.849], [8.064, 5.056, 1.38], [3.397, 8.108, 5.403], [5.345, 5.762, 0.267], [0.722, 2.318, 6.45], [9.753, 8.417, 3.901], [9.575, 0.749, 4.487], [5.639, 3.059, 0.154], [4.66, 5.72, 6.004], [6.102, 8.058, 5.44]], "Zn": [[0.938, 6.922, 10.027], [4.791, 9.114, 4.423], [5.828, 6.351, 4.365], [9.984, 4.895, 1.178], [10.199, 4.1, 9.277], [10.394, 7.865, 2.175], [1.249, 4.532, 2.975]]}}, "structure_relaxed_by_dft": {"cubic_cell_side_angstrom": 10.759, "positions_angstrom": {"Ga": [[9.887, 9.187, 7.509], [8.738, 7.726, 10.253], [4.983, 4.224, 7.215], [8.779, 0.604, 6.234], [6.561, 0.516, 3.602], [4.006, 3.159, 9.702], [10.106, 3.42, 6.158], [7.077, 6.394, 2.066], [10.598, 6.414, 7.109], [9.267, 1.46, 10.509], [7.551, 6.298, 7.751], [6.663, 1.613, 0.643], [5.482, 3.11, 4.127], [7.929, 8.5, 4.675], [4.802, 7.532, 6.763]], "In": [[3.573, 0.616, 2.638], [4.851, 0.931, 6.678], [2.38, 9.159, 7.079], [1.07, 1.121, 8.067], [0.329, 10.039, 4.188], [2.689, 6.01, 5.106], [2.962, 7.701, 2.107], [7.33, 2.354, 8.178], [2.355, 2.158, 5.15], [1.03, 9.715, 0.352], [5.999, 9.087, 1.546], [1.391, 2.19, 0.526], [9.69, 6.142, 4.396], [7.04, 4.653, 10.334], [4.296, 4.479, 1.781], [4.26, 6.75, 9.61], [9.231, 2.42, 3.188], [3.694, 10.597, 9.703], [6.64, 9.719, 8.613]], "O": [[5.222, 2.433, 8.258], [10.471, 4.65, 7.471], [2.938, 3.632, 0.475], [10.736, 6.006, 2.593], [7.146, 9.594, 3.364], [10.397, 8.084, 0.238], [0.17, 3.202, 1.984], [5.308, 9.39, 10.344], [2.654, 7.618, 0.029], [2.651, 0.381, 0.774], [4.636, 2.967, 5.787], [8.451, 3.203, 9.715], [1.782, 0.76, 3.721], [2.76, 0.597, 6.592], [8.549, 9.456, 6.143], [0.204, 7.73, 8.29], [8.471, 8.828, 8.825], [1.989, 4.109, 4.713], [0.721, 6.529, 5.51], [4.625, 9.909, 7.831], [2.912, 5.813, 2.895], [4.963, 0.318, 4.593], [3.293, 7.448, 7.915], [8.362, 6.1, 9.43], [3.961, 4.752, 8.698], [6.052, 7.369, 8.194], [10.543, 0.516, 0.743], [0.345, 5.192, 10.446], [7.742, 6.694, 3.848], [4.087, 9.357, 2.595], [9.689, 4.031, 4.473], [8.81, 6.674, 6.452], [0.081, 2.251, 9.619], [5.764, 4.712, 3.291], [7.668, 7.876, 0.988], [1.746, 10.0, 9.058], [4.038, 2.622, 3.039], [8.322, 1.944, 1.382], [1.245, 8.944, 2.379], [7.481, 0.747, 9.914], [9.852, 0.281, 7.845], [2.848, 1.755, 9.278], [6.749, 4.592, 7.801], [8.6, 2.459, 6.568], [0.57, 9.462, 6.195], [6.93, 0.524, 7.094], [7.097, 2.195, 3.984], [5.447, 7.228, 2.526], [5.766, 0.537, 1.832], [8.048, 4.991, 1.395], [3.366, 8.092, 5.393], [5.379, 5.762, 0.302], [0.704, 2.254, 6.39], [9.709, 8.405, 3.889], [9.527, 0.749, 4.446], [5.613, 3.058, 0.159], [4.66, 5.726, 5.997], [6.081, 8.076, 5.445]], "Zn": [[0.975, 6.893, 9.994], [4.751, 9.107, 4.42], [5.81, 6.334, 4.389], [9.969, 4.892, 1.174], [10.179, 4.083, 9.245], [10.328, 7.864, 2.158], [1.234, 4.508, 2.997]]}}, "run_times": ["r²SCAN response to a field in our DFT code, 4 runs (97 to 99 atoms): 26 to 32 s each on one H100."]}